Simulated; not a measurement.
{"formula": "Ba2BiTaO6", "space_group": "C2/m", "property": "Seebeck coefficient against doping and temperature", "of": {"carriers": "holes"}, "method": {"name": "Boltzmann equation at a constant relaxation time, on r²SCAN's bands with spin–orbit coupling", "program": "The DFT code and BoltzTraP2 26.3.1"}, "notes": ["BoltzTraP2 interpolated the bands from 369 k-points that symmetry leaves distinct, and misses further points near the edges by about 1 meV.", "Each mass is that of one parabolic band with as many holes and the same conductivity or Seebeck coefficient.", "The values without an axis are for grains of all orientations side by side. In so low a symmetry the axes are the conductivity's principal ones, which are found anew at each doping and temperature.", "While one sign of carrier conducts, the coefficient depends on how the relaxation time changes with energy, and not on its length. The second set of values has scattering in proportion to the density of states, which in doped crystals missed measurements by more, nearly always falling short, and sometimes had the wrong sign.", "The highest power factor is sought among the dopings of 10¹⁷ to 10²¹ per cm³ that give the coefficient the carriers' own sign, and leave the Fermi level within 0.5 eV of the gap.", "Doping only moves the Fermi level in the static crystal's bands, which is crude at 10²¹ per cm³. Phonon drag and polarons are left out, and whether the crystal can be so doped or so heated isn't calculated.", "The remaining notes are on the crystal's structure and ground state.", "With spin–orbit coupling a gap in r²SCAN is usually too narrow, so it needn't be nearer the real one than the gap without."], "caution": "Some of these results are doubtful; see the notes after them.", "structure": {"cell": {"a": 10.462, "b": 6.046, "c": 6.11, "beta": 125.29}, "sites": [["Ba", "4i", 0.2488, 0, 0.7442], ["Bi", "2a", 0, 0, 0], ["Ta", "2d", 0, 0.5, 0.5], ["O", "4i", 0.2712, 0, 0.2073], ["O", "8j", 0.0347, 0.2678, 0.3073]], "relaxed_in": "r²SCAN", "starting_structure": "a calculated one from the Materials Project"}, "values": {"net_doping_per_cm3": [1e+18, 1e+19, 1e+20, 1e+21], "seebeck_coefficient_microvolt_per_K": {"300 K": [487, 293, 129, 42], "600 K": [595, 398, 213, 83], "900 K": [660, 463, 271, 115]}, "seebeck_coefficient_with_scattering_by_density_of_states_microvolt_per_K": {"300 K": [407, 218, 76, 2], "600 K": [516, 320, 141, 19], "900 K": [578, 380, 191, 45]}, "seebeck_coefficient_by_axis_microvolt_per_K": {"best conducting": {"300 K": [483, 290, 127, 42], "600 K": [593, 396, 211, 82], "900 K": [659, 462, 270, 114]}, "second": {"300 K": [487, 293, 128, 43], "600 K": [594, 397, 211, 84], "900 K": [659, 461, 269, 117]}, "third": {"300 K": [490, 297, 132, 41], "600 K": [599, 402, 216, 81], "900 K": [664, 466, 274, 113]}}, "conductivity_over_relaxation_time_1e18_per_ohm_m_s": {"300 K": [0.065, 0.65, 6.1, 45], "600 K": [0.058, 0.58, 5.5, 42], "900 K": [0.051, 0.51, 4.9, 39]}, "conductivity_over_relaxation_time_by_axis_1e18_per_ohm_m_s": {"best conducting": {"300 K": [0.071, 0.7, 6.5, 47], "600 K": [0.062, 0.62, 5.9, 45], "900 K": [0.054, 0.54, 5.2, 41]}, "second": {"300 K": [0.064, 0.64, 6.0, 44], "600 K": [0.057, 0.57, 5.4, 42], "900 K": [0.05, 0.49, 4.8, 39]}, "third": {"300 K": [0.06, 0.59, 5.7, 43], "600 K": [0.055, 0.54, 5.3, 41], "900 K": [0.049, 0.49, 4.7, 38]}}, "fermi_level_below_the_valence_band_top_eV": {"300 K": [-0.08, -0.01, 0.08, 0.28], "600 K": [-0.22, -0.1, 0.04, 0.26], "900 K": [-0.39, -0.21, -0.02, 0.24]}, "conductivity_mass_in_electron_masses": {"300 K": [0.43, 0.44, 0.46, 0.63], "600 K": [0.49, 0.49, 0.51, 0.66], "900 K": [0.56, 0.56, 0.57, 0.72]}, "seebeck_mass_in_electron_masses": {"300 K": [0.95, 0.97, 1.1, 1.4], "600 K": [1.1, 1.1, 1.2, 1.4], "900 K": [1.2, 1.2, 1.2, 1.4]}, "highest_power_factor_over_relaxation_time_1e10_W_per_m_K2_s": {"300 K": 10, "600 K": 30, "900 K": 53}, "doping_at_that_power_factor_per_cm3": {"300 K": 1e+20, "600 K": 4e+20, "900 K": 7e+20}, "seebeck_coefficient_at_that_power_factor_microvolt_per_K": {"300 K": 120, "600 K": 119, "900 K": 139}, "gap_of_these_bands_eV": 2.25}, "ground_state": {"method": "r²SCAN", "program": "dft", "energy_above_hull_meV_per_atom": 10, "magnetic_order": "none"}, "notes_on_the_results": {"notes": ["The bands have a gap of 2.25 eV, against a gap of 2.84 eV without spin–orbit coupling.", "Within 0.3 eV of their top, the valence bands have maxima at the zone-boundary point k = (0.5, 0.5, 0) (2 valleys), at the zone-boundary point k = (0, 0, 0.5) (one valley, 0.02 eV lower) and at the zone-boundary point k = (1, 0, −0.5) (one valley, 0.05 eV lower). Here k is in the reciprocal axes of the conventional cell. Valleys with a barrier of under 15 meV between them count as one.", "The remaining notes are on the crystal's structure and ground state.", "Without spin–orbit coupling, a wide gap in r²SCAN of an oxide of Bi is typically within about 10% of the measured edge of absorption."], "on_the_method": {"known_error": "In our only tests with gaps over 1 eV in r²SCAN, on three oxides and TiCoSb, whose gaps reach 2.2 eV, it fell short of all 14 measured coefficients, typically by a third."}}, "run_times": {"this_property": ["r²SCAN+SOC single point with band energies, 3 runs (10 atoms, 4×4×4 k-mesh): from 14 s (bands at 68 k-points) to 24 s (bands at 180 k-points) on 16 vCPUs (AMD EPYC), summing to 61 s.", "BoltzTraP2, band interpolation and Boltzmann transport (10 atoms, 3 bands, 369 irreducible k-points): 6 s on 4 vCPUs (AMD EPYC).", "BoltzTraP2, band interpolation and search for valleys (10 atoms, 3 bands, 369 irreducible k-points): 4 s on 4 vCPUs (AMD EPYC).", "Together these used 17 vCPU-minutes."]}}